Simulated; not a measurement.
{"formula": "Ac5GaTe8", "space_group": "I-4", "property": "relaxed structure and formation energy", "method": {"name": "r²SCAN+rVV10", "program": "our DFT code", "known_error": "On compounds with a large volume per atom in our tests, it missed measured formation enthalpies by 0.06 eV per atom and volumes by 1.7% on average."}, "notes": ["A learned potential took the relaxation's first steps, and DFT finished it. No distortion of lower symmetry was looked for, except any that an order of spins or orbitals brings, so the crystal may be unstable against one.", "The values with spin–orbit coupling rest on a further run, with no atom moved. All the others leave it out. In our tests on six compounds, our DFT code and VASP differed by 0.01 eV per atom on average in the coupling's effect on the formation energy.", "The hull is built from a list of measured and predicted phases of these elements, in the same method. Most of those were relaxed by a learned potential and then loosely by DFT, which in a few left the potential's cell as it was.", "A label such as Ac1 counts that element's sites, in the structure's order.", "The formation energy is relative to α-Ga, fcc Ac and trigonal Te.", "Our list of phases has no other structure of this formula, so none was compared.", "Actinium has no stable isotope, so this crystal is radioactive.", "The gap in r²SCAN+rVV10 is typically 20 to 30% too narrow, by our tests."], "values": {"formation_energy_eV_per_atom": -1.721, "energy_above_hull_meV_per_atom": 24, "cohesive_energy_eV_per_atom": 4.74, "band_gap_eV": 1.57, "gap_is_direct": false, "least_direct_gap_eV": 1.83, "density_g_per_cm3": 7.53, "volume_Å3_per_atom": 35.06, "magnetic_order": "none", "formation_energy_with_spin_orbit_eV_per_atom": -1.71, "band_gap_with_spin_orbit_eV": 1.52, "least_direct_gap_with_spin_orbit_eV": 1.54, "dimensions_of_bonding": 3, "is_polar": false, "nearest_neighbours_Å": {"Ga–Te": 3.33, "Ac–Te": 3.34}, "neighbours": {"Ga": "8 Te (4 at 3.33 and 4 at 3.59 Å)", "Ac1": "8 Te (4 at 3.35 and 4 at 3.51 Å)", "Ac2": "8 Te at 3.34 to 3.57 Å", "Te1": "1 Ga at 3.33 Å and 5 Ac at 3.34 to 3.57 Å", "Te2": "5 Ac at 3.34 to 3.55 Å and 1 Ga at 3.59 Å"}, "lowest_mixture_of_other_formulas": [{"formula": "Ac2Te3", "space_group": "Pnma", "share_of_atoms": 0.893, "formation_energy_eV_per_atom": -1.921, "structure_is_by_analogy": true}, {"formula": "GaTe", "space_group": "C2/m", "share_of_atoms": 0.071, "formation_energy_eV_per_atom": -0.416, "structure_is_from": "the Materials Project"}, {"formula": "Ga", "share_of_atoms": 0.036}], "energy_above_that_mixture_meV_per_atom": 24}, "structure": {"cell": {"a": 9.93, "c": 9.957}, "sites": [["Ga", "2a", 0, 0, 0], ["Ac", "2c", 0, 0.5, 0.25], ["Ac", "8g", 0.1282, 0.2522, 0.6284], ["Te", "8g", 0.0749, 0.3239, 0.9541], ["Te", "8g", 0.0761, 0.1759, 0.3055]], "relaxed_in": "r²SCAN+rVV10", "before_relaxation": {"source": "a calculated one from the Alexandria database", "space_group": "I-4", "cell": {"a": 9.968, "c": 9.988}, "sites": [["Ga", "2a", 0, 0, 0], ["Ac", "2c", 0, 0.5, 0.25], ["Ac", "8g", 0.1282, 0.252, 0.6285], ["Te", "8g", 0.0751, 0.3252, 0.9547], ["Te", "8g", 0.0766, 0.1755, 0.3052]]}}, "notes_on_the_results": {"notes": ["Through its 8 Te, Ga shares faces with 8 Ac, edges with 4 Ac, and corners with 8 Ac. Through its 8 Te, Ac1 shares faces with 8 Ac, edges with 4 Ga, and corners with 8 Ac. Through its 8 Te, Ac2 shares faces with 2 Ga and 6 Ac, edges with 4 Ac, and corners with 2 Ga and 6 Ac.", "No moments survive from a start with parallel spins.", "The band gap is indirect, from the zone-boundary point k = (0.5, 0.5, 0.5) to Γ. The least direct gap lies at Γ. Here k is in the reciprocal axes of the conventional cell."]}, "run_times": {"relaxation_and_ground_state": ["The learned potential PET-MAD, first guess at the structure, which DFT may not use (14 atoms): 9 s on 4 vCPUs (AMD EPYC).", "Our DFT code, r²SCAN+rVV10 single point, 2 runs (14 atoms): 42 s (16 k-points) and 2.5 min (3×3×3 k-mesh, spin-polarised) on 4 vCPUs (Intel Xeon).", "Our DFT code, r²SCAN+rVV10 relaxation, 2 runs (14 atoms): 93 s (96 k-points, 2 steps) and 2.1 min (3×3×3 k-mesh, 8 steps) on 16 vCPUs (Intel Xeon).", "Our DFT code, r²SCAN+rVV10 single point with band energies (14 atoms, 3×3×3 k-mesh, bands at 35 k-points): 52 s on 16 vCPUs (Intel Xeon).", "Our DFT code, r²SCAN+rVV10 single point with band energies (14 atoms, 3×3×3 k-mesh, bands at 13 k-points): 86 s on 4 vCPUs (Intel Xeon).", "Our DFT code, r²SCAN+rVV10+SOC single point with band energies (14 atoms, 16 k-points, bands at 9 k-points): 2.2 min on 16 vCPUs (Intel Xeon).", "Together these used 2.1 vCPU-hours."]}}